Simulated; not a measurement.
{"material": "amorphous SiO₂/largely crystalline HfO₂ with an oxide layer of 75% Cs and 25% Ga", "family": "dipole layers between amorphous silica and largely crystalline hafnia", "design": {"dopant": "Ga", "codopant": "Cs", "share": 75}, "added_cations_1e14_per_cm2": {"Cs": 5.44, "Ga": 1.81}, "method": "Learned potentials made this structure. NEP89 quenched the two films, and PET-MAD relaxed them, and then, with every mass set to 25 u, melted the middle of the stack at 5000 K, held it at 3200 K for 4.5 ps, cooled it to 1400 K in 9 ps and then to 100 K, and relaxed it. r²SCAN at 500 eV (PAW, Γ point, dipole correction) then relaxed it for up to 12 steps, towards 0.12 eV/Å. Atoms tagged 0 stayed where the potentials put them, and those tagged 2 moved as one body. The undoped stacks' and crystalline oxides' values were calculated beforehand in the DFT code, with the same PAW files. A threshold shift is the vacuum step of a blank, which is the same stack with a layer of HfO₂, less this stack's.", "check_against_measurements": "This method missed its check: for six elements, differences between mean shifts were 0.32 V off, where 0.25 was allowed and predicting no change gives 0.44. That supports a large change's direction, and not its size. The other quantities are unchecked. No measured shift was compared for Cs. No measured shift was compared for Ga.", "limits": "There is no silicon channel, gate metal or fixed charge, and the layer was put at the interface by hand. The potentials have no explicit long-range electrostatics. PET-MAD's energies favour large dipoles more than r²SCAN's do, so it probably exaggerates differences between layers. The slab's free faces can set its gap. The melt's height is fixed by an assumed volume for each oxide, which the added thickness mostly repeats.", "note": "This is one small glass. Its step scatters from glass to glass by 0.6 to 1.2 V, depending on the layer, so only the mean of many is a prediction. A state's shares are as the DFT code divides it among the atoms, and another division would give other shares.", "zero_of_the_shifts": "The blank only adds HfO₂ to HfO₂, which should shift nothing, yet its vacuum step lies 0.26 ± 0.05 V from that of the stack with no layer, for an unknown cause. So the zero of these shifts is unsure by about that much, and those from the blank were mostly more negative than the measured ones.", "threshold_shift_of_all_cells_V": {"mean": -1.679, "standard_error": 0.126, "cells": 123, "mean_from_the_stack_with_no_layer": -1.419}, "r2SCAN": {"vacuum_step_hafnia_less_silica_eV": 2.561, "slab_gap_eV": 1.699, "highest_filled_state_shares": {"Si": 0.0, "O": 0.95, "Hf": 0.04, "Ga": 0.0, "Cs": 0.0}, "lowest_empty_state_shares": {"Si": 0.2, "O": 0.67, "Hf": 0.0, "Ga": 0.0, "Cs": 0.12}, "threshold_shift_V": -4.177, "largest_force_left_eV_per_angstrom": 0.416, "dopants": {"Cs": {"effective_coordination_number": 5.41, "oxygen_bond_angstrom": 3.041, "share_of_its_oxygens_on_Si": 0.43, "share_of_its_oxygens_on_Hf": 0.57}, "Ga": {"effective_coordination_number": 4.65, "oxygen_bond_angstrom": 1.936, "share_of_its_oxygens_on_Si": 0.1, "share_of_its_oxygens_on_Hf": 0.9}}, "Si_O_Si_bridges": 47, "oxygens_on_one_Si": 2, "O_O_bonds": 0}, "structure_from_the_learned_potentials": {"cell_angstrom": [10.5, 10.5, 30.0], "elements": "Si O Si O O O O O O Si O O O O Si Si O Si O Si O O O O Si O Si Si O O Si O O Si Si Si O O O Si O Si O O O Si Si Si Si O O O O O O O O O O O Si Si O O Si O O Si O O O O Hf O O O O O O O O O O O Hf Hf Hf O Hf O O O O O Hf Hf O O Hf O Hf O O O Hf O O O O Hf Hf O O Hf O O O O Hf Hf O O Hf Hf O O Hf O O Hf O O O Hf Hf O O O Hf O Hf O Hf O Ga O O O Cs Cs O O Ga Cs Cs Cs Cs O", "tags": "11101010110010101110000110000110000010011010110111100110111000100001110011112122211211121222111221212222121122212221211121121112211112211221222211111111111111", "positions_angstrom": [[5.37, 9.413, 11.498], [10.268, 0.819, 10.2], [2.529, 9.044, 11.494], [9.895, 1.526, 6.205], [6.113, 2.737, 12.251], [2.95, 8.216, 5.483], [3.989, 8.857, 12.241], [3.954, 6.67, 8.908], [8.492, 1.706, 11.922], [8.995, 0.388, 11.091], [7.539, 0.433, 5.436], [5.524, 9.154, 5.408], [1.585, 7.695, 11.755], [8.316, 4.594, 7.848], [8.107, 8.754, 12.969], [4.426, 3.384, 8.731], [3.581, 1.971, 12.505], [7.257, 4.463, 9.035], [1.8, 2.247, 10.631], [0.412, 2.685, 6.748], [1.203, 8.597, 7.394], [1.874, 0.763, 8.372], [1.94, 2.366, 6.332], [7.494, 5.754, 10.082], [8.404, 5.895, 11.45], [10.326, 4.081, 6.183], [7.068, 9.426, 5.878], [8.041, 10.284, 8.478], [0.317, 2.795, 8.377], [5.436, 8.51, 10.13], [1.975, 1.611, 12.167], [9.375, 7.399, 7.428], [2.1, 6.208, 6.977], [9.219, 7.242, 5.811], [4.06, 9.236, 6.137], [2.875, 1.327, 7.182], [1.067, 2.181, 13.286], [3.12, 4.274, 8.402], [8.546, 5.795, 5.486], [7.6, 3.012, 11.624], [6.582, 9.225, 12.513], [1.636, 7.568, 6.204], [8.056, 7.16, 12.392], [5.764, 4.244, 8.377], [7.518, 3.194, 10.021], [4.848, 1.984, 11.526], [8.265, 1.59, 6.313], [4.162, 8.276, 9.13], [0.668, 6.942, 10.602], [4.526, 2.98, 10.288], [7.816, 10.343, 10.066], [0.289, 7.352, 5.278], [3.415, 0.221, 6.138], [10.028, 5.977, 11.241], [2.879, 8.925, 9.903], [9.588, 9.929, 8.142], [8.135, 4.45, 12.24], [5.194, 0.474, 11.078], [9.191, 9.628, 12.079], [7.849, 1.303, 7.892], [10.303, 8.498, 8.192], [2.657, 5.803, 8.452], [1.588, 6.001, 9.666], [7.112, 9.356, 7.51], [8.732, 4.411, 6.304], [4.313, 8.902, 7.689], [8.168, 8.371, 5.277], [0.923, 1.653, 9.395], [1.909, 10.444, 11.939], [10.448, 8.086, 9.741], [4.19, 2.051, 7.828], [7.878, 3.098, 5.812], [4.252, 9.806, 19.527], [8.359, 8.99, 14.493], [7.758, 8.366, 20.752], [0.389, 9.583, 17.114], [0.751, 4.204, 24.722], [4.225, 5.881, 21.111], [4.252, 4.204, 24.723], [0.752, 9.453, 24.723], [9.504, 1.794, 22.713], [4.245, 0.612, 21.067], [5.828, 5.881, 19.102], [7.752, 9.452, 24.722], [7.644, 9.733, 19.229], [4.241, 4.539, 19.566], [5.975, 7.24, 20.601], [4.253, 9.452, 24.723], [2.444, 7.23, 20.542], [6.003, 9.77, 22.903], [6.0, 1.797, 22.714], [9.503, 9.769, 22.902], [2.663, 8.6, 18.927], [5.978, 0.575, 19.068], [0.865, 4.392, 19.324], [2.501, 8.302, 24.294], [4.249, 7.012, 24.66], [9.655, 7.172, 15.904], [9.503, 3.053, 24.296], [0.835, 3.128, 20.97], [4.253, 5.637, 23.193], [7.754, 4.203, 24.723], [7.755, 7.011, 24.663], [4.254, 1.763, 24.67], [9.41, 7.032, 20.561], [2.502, 4.522, 22.904], [2.581, 0.592, 19.003], [2.65, 3.309, 18.998], [9.503, 4.517, 22.9], [6.003, 3.052, 24.296], [9.503, 8.302, 24.294], [7.697, 0.648, 21.027], [0.752, 7.011, 24.667], [4.254, 0.39, 23.197], [2.496, 7.048, 22.709], [5.817, 3.369, 18.961], [0.753, 1.762, 24.669], [0.858, 0.574, 20.97], [9.374, 6.014, 17.494], [0.876, 9.86, 19.094], [2.504, 1.8, 22.715], [10.269, 2.725, 18.753], [9.623, 1.889, 20.456], [2.502, 3.054, 24.298], [7.852, 9.652, 17.197], [4.203, 8.392, 20.951], [2.511, 1.971, 20.599], [6.004, 4.52, 22.905], [6.003, 7.045, 22.711], [6.087, 1.999, 20.538], [7.603, 5.839, 21.026], [4.279, 3.116, 20.982], [7.888, 3.081, 20.312], [7.754, 0.387, 23.196], [0.752, 5.639, 23.193], [5.83, 8.581, 18.994], [2.598, 5.835, 19.092], [7.752, 1.761, 24.665], [0.754, 0.39, 23.196], [0.819, 5.884, 21.04], [7.755, 5.636, 23.194], [9.506, 7.045, 22.711], [6.002, 8.302, 24.293], [2.504, 9.774, 22.906], [7.373, 4.615, 19.302], [0.6, 8.314, 20.385], [9.473, 5.301, 19.461], [9.477, 0.188, 19.236], [4.308, 5.581, 11.974], [0.093, 4.758, 14.139], [9.053, 7.696, 18.632], [0.558, 5.001, 17.306], [9.288, 8.932, 16.338], [6.145, 7.314, 16.475], [1.646, 1.93, 16.434], [2.207, 7.267, 16.498], [7.652, 2.049, 16.801], [7.774, 4.895, 17.425]]}, "structure_after_r2SCAN": {"cell_angstrom": [10.5, 10.5, 30.0], "elements": "Si O Si O O O O O O Si O O O O Si Si O Si O Si O O O O Si O Si Si O O Si O O Si Si Si O O O Si O Si O O O Si Si Si Si O O O O O O O O O O O Si Si O O Si O O Si O O O O Hf O O O O O O O O O O O Hf Hf Hf O Hf O O O O O Hf Hf O O Hf O Hf O O O Hf O O O O Hf Hf O O Hf O O O O Hf Hf O O Hf Hf O O Hf O O Hf O O O Hf Hf O O O Hf O Hf O Hf O Ga O O O Cs Cs O O Ga Cs Cs Cs Cs O", "tags": "11101010110010101110000110000110000010011010110111100110111000100001110011112122211211121222111221212222121122212221211121121112211112211221222211111111111111", "positions_angstrom": [[5.348, 9.416, 11.48], [10.243, 0.787, 10.192], [2.532, 8.966, 11.464], [9.895, 1.526, 6.205], [6.087, 2.681, 12.238], [2.95, 8.216, 5.483], [3.989, 8.799, 12.207], [3.954, 6.67, 8.908], [8.476, 1.683, 11.907], [8.989, 0.341, 11.12], [7.539, 0.433, 5.436], [5.524, 9.154, 5.408], [1.581, 7.641, 11.723], [8.316, 4.594, 7.848], [8.035, 8.65, 12.958], [4.426, 3.384, 8.731], [3.532, 1.938, 12.497], [7.25, 4.433, 9.028], [1.783, 2.198, 10.626], [0.412, 2.685, 6.748], [1.203, 8.597, 7.394], [1.874, 0.763, 8.372], [1.94, 2.366, 6.332], [7.492, 5.722, 10.027], [8.399, 5.848, 11.398], [10.326, 4.081, 6.183], [7.068, 9.426, 5.878], [8.041, 10.284, 8.478], [0.317, 2.795, 8.377], [5.452, 8.527, 10.099], [1.952, 1.509, 12.149], [9.375, 7.399, 7.428], [2.1, 6.208, 6.977], [9.219, 7.242, 5.811], [4.06, 9.236, 6.137], [2.875, 1.327, 7.182], [0.956, 1.926, 13.242], [3.12, 4.274, 8.402], [8.546, 5.795, 5.486], [7.555, 2.958, 11.582], [6.551, 9.229, 12.489], [1.636, 7.568, 6.204], [7.941, 7.125, 12.24], [5.764, 4.244, 8.377], [7.493, 3.137, 9.975], [4.793, 1.974, 11.52], [8.265, 1.59, 6.313], [4.173, 8.261, 9.132], [0.654, 6.902, 10.589], [4.515, 2.984, 10.282], [7.818, 10.327, 10.06], [0.289, 7.352, 5.278], [3.415, 0.221, 6.138], [10.013, 5.931, 11.207], [2.874, 8.888, 9.869], [9.588, 9.929, 8.142], [8.06, 4.414, 12.158], [5.135, 0.466, 11.045], [9.136, 9.593, 12.125], [7.849, 1.303, 7.892], [10.303, 8.498, 8.192], [2.657, 5.803, 8.452], [1.538, 5.98, 9.604], [7.112, 9.356, 7.51], [8.732, 4.411, 6.304], [4.313, 8.902, 7.689], [8.168, 8.371, 5.277], [0.902, 1.631, 9.403], [1.919, 10.366, 11.862], [10.438, 8.066, 9.731], [4.19, 2.051, 7.828], [7.878, 3.098, 5.812], [3.122, 8.59, 19.412], [8.265, 8.666, 14.491], [6.64, 7.132, 20.56], [-0.589, 8.382, 17.041], [-0.389, 2.94, 24.565], [3.085, 4.646, 20.945], [3.113, 2.94, 24.565], [-0.388, 8.189, 24.566], [8.364, 0.531, 22.556], [3.116, -0.603, 20.916], [4.656, 4.692, 18.927], [6.613, 8.188, 24.565], [6.502, 8.564, 19.113], [3.089, 3.314, 19.406], [4.837, 6.014, 20.458], [3.114, 8.189, 24.565], [1.327, 5.984, 20.432], [4.864, 8.506, 22.746], [4.861, 0.533, 22.556], [8.364, 8.506, 22.745], [1.52, 7.378, 18.847], [4.83, -0.619, 18.912], [-0.283, 3.201, 19.175], [1.362, 7.038, 24.136], [3.11, 5.748, 24.503], [8.265, 6.113, 15.702], [8.364, 1.789, 24.138], [-0.314, 1.914, 20.787], [3.113, 4.374, 23.035], [6.615, 2.939, 24.566], [6.615, 5.747, 24.506], [3.114, 0.499, 24.512], [8.3, 5.822, 20.419], [1.363, 3.258, 22.747], [1.446, -0.632, 18.878], [1.489, 2.093, 18.83], [8.364, 3.253, 22.743], [4.863, 1.788, 24.139], [8.364, 7.038, 24.137], [6.557, -0.581, 20.848], [-0.387, 5.747, 24.51], [3.114, -0.873, 23.04], [1.357, 5.784, 22.552], [4.694, 2.169, 18.813], [-0.386, 0.498, 24.511], [-0.284, -0.64, 20.819], [8.233, 4.889, 17.308], [-0.248, 8.624, 19.069], [1.365, 0.536, 22.557], [9.091, 1.556, 18.577], [8.478, 0.686, 20.303], [1.363, 1.79, 24.14], [6.713, 8.486, 17.035], [3.089, 7.166, 20.816], [1.376, 0.758, 20.457], [4.864, 3.256, 22.747], [4.864, 5.782, 22.554], [4.942, 0.787, 20.395], [6.462, 4.598, 20.834], [3.132, 1.894, 20.813], [6.757, 1.863, 20.15], [6.614, -0.876, 23.038], [-0.387, 4.376, 23.036], [4.712, 7.382, 18.852], [1.453, 4.628, 18.927], [6.613, 0.497, 24.508], [-0.385, -0.874, 23.039], [-0.316, 4.632, 20.868], [6.615, 4.373, 23.036], [8.366, 5.781, 22.554], [4.863, 7.039, 24.136], [1.364, 8.51, 22.748], [6.229, 3.426, 19.164], [-0.511, 7.089, 20.349], [8.34, 4.146, 19.252], [8.355, -1.009, 19.071], [4.957, 5.776, 12.598], [-0.522, 3.926, 14.301], [8.078, 6.576, 18.455], [-0.578, 3.901, 17.092], [8.282, 7.845, 16.386], [5.029, 6.138, 16.461], [0.418, 0.7, 16.396], [1.24, 6.201, 16.494], [6.6, 0.905, 16.712], [6.626, 3.771, 17.284]]}, "run_times": ["melt and quench of 2 cells with the learned potential PET-MAD, 64 runs (158 atoms): 3,193 to 6,081 s each on 4 vCPUs (AMD EPYC).", "r²SCAN relaxation, 125 runs (158 atoms): 126 to 1,366 s each on 16 vCPUs (AMD EPYC, Intel Xeon).", "HSE06 single point, 4 runs (158 atoms): 643 to 978 s each on 16 vCPUs (AMD EPYC, Intel Xeon)."]}